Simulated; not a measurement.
{"reaction": "[Au(C₃H₄N₂)(H₂O)₃]³⁺ + C₃H₄N₂ ⇌ [Au(C₃H₄N₂)₂(H₂O)₂]³⁺ + H₂O", "what": "Binding of C₃H₄N₂, to give Au(III) with 2 × imidazole, at a net charge of +3", "ligand": {"name": "imidazole", "as_a_neutral_molecule": "C₃H₄N₂", "SMILES_without_its_movable_protons,_and_with_its_donors_numbered": "c1c[n-:1]c[n:2]1"}, "about": "An equilibrium in water at 25 °C and infinite dilution, of the sort that decides what wet etches, cleans and polishes dissolve and keep in solution. A complex here has one central atom, and is given in its lowest form found, with whatever number of bound waters that has. Ions and ligands are crossed to fill series, so many of these species would really precipitate, polymerise or react further, or form too slowly to be seen, and none of that is considered.", "series": ["Binding of C₃H₄N₂, to give M(III) with 2 × imidazole, at a net charge of +3", "Binding of L, with a charge of 0, to give Au(III) with 2 × L, at a net charge of +3", "Binding of C₃H₄N₂, to give Au(III) with n × imidazole, at a net charge of +3"], "method": {"solvent": "There are two models of the water, both inside a continuum. The fuller one gives each solute 12 explicit outer waters, beyond any that are bound to its centre. The other has no outer waters. The continuum has no hydrogen bonds, and hydrates small or highly charged ions too weakly, so without outer waters a reaction that neutralises charge is often too favourable by many powers of ten.", "structures": "The learned potential OrbMol-v2, with a cheap continuum and corrections from DFT, searched the number of bound waters, the donors, the protons' places, the shape and the conformation. The lowest forms were then relaxed in B3LYP-D4 by PySCF, in C-PCM water with SMD's radii, with def2-SVP on H to F, def2-TZVP on heavier atoms (less the main groups' f functions), and diffuse functions on N, chalcogens and halogens. They were ranked by their free energy in ωB97M-V, the main method, less 8 kJ/mol for each bound water, which is our estimate of its gain from outer waters. The lowest was given outer waters, as were any close second and any likely form with one or two more bound waters, which may last only among outer ones. The lowest of those was then taken, by that method and the potential's vibrations, or by DFT's own where those were in doubt. It's used in every method. The model with no outer waters uses the form from which that cluster was begun, which needn't be its own lowest. Except under its clusters, a species is described below as it is with no outer waters.", "outer_waters": "The learned potential searched about 250 arrangements of the outer waters on that form, and B3LYP-D4 relaxed the whole of the likeliest cluster in which the solute keeps its protons and ligands. Its vibrations are from one-sided differences of DFT's forces, less the potential's estimate of their anharmonic error. A solute X has the chemical potential of X(H₂O)₁₂, less that of (H₂O)₁₂ at a twelfth of the liquid's concentration. One minimum so stands for the liquid's many arrangements. Bound waters may come off as it relaxes, which leaves more than 12 outer ones, and those further ones are subtracted at water's own chemical potential. The solute's conformation isn't searched again among the waters, so it may keep an inner hydrogen bond that they would really open. A free ligand, or an ion with only water's ligands, usually has the mean of two or three independent searches. Any CCSD(T) value with outer waters is ωB97M-V's, plus what CCSD(T) changes in the reaction without them, in which each proton is for this counted as H₃O⁺ less H₂O. There is none if a species has another form among the waters.", "free_energies": "All methods share the terms for nuclear motion: a rigid rotor with B3LYP-D4's unscaled harmonic vibrations, from differences of its forces, with Grimme's free-rotor entropy for modes under about 100 cm⁻¹. Small imaginary wavenumbers, which waters' nearly free turns often give, count as real. The terms include the spin's multiplicity and the symmetry number, which for a complex and its clusters is that of its donors on the nearest ideal polyhedron, halved if it's chiral and its ligand isn't. A linear complex has the whole molecule's, if that is larger. Other forms, conformers and orbital degeneracy aren't counted. Solutes are at 1 mol/L, and water is the pure liquid.", "energies": "Final energies are single points by PySCF, in the def2-TZVPD basis with density fitting, in SMD's continuum of water at 25 °C, with SMD18's radii for Br and I and at least 2 Å for each metal. Elements past Kr have def2's scalar-relativistic core potentials, and there is no other relativity, no spin–orbit coupling and no counterpoise correction. The second continuum is C-PCM, with 1.2 times the van der Waals radii (1.32 Å for H, and at least 2.4 Å for metals) and no surface tensions. The values in a vacuum are on the same structures. There most ions with two or more negative charges don't bind their last electrons, which only the basis holds in. CCSD(T) is a composite estimate of its basis limit in a vacuum, with ωB97M-V's solvation energy added: Hartree–Fock in quadruple zeta, MP2's correlation extrapolated from triple and quadruple zeta (both by PySCF), and Psi4's DLPNO-CCSD(T) less its local MP2 in triple zeta, with its normal cut-offs, but for a tight one on pairs and looser ones on triples. The bases are jun-cc-pV(n+d)Z for H, B to F and Al to Cl, cc-pwCVnZ for the d block, and aug-cc-pwCVnZ less its highest diffuse shell for the heavier p block, with core potentials from Cu on. The d block's outer cores and the heavier p block's d shells are correlated, and other cores are frozen. On 14 small reactions of ours, the local approximation was 0.014 eV (0.6% of their mean size) from canonical CCSD(T) on average, and at most 0.04 eV (3%), and bound every complex a little too weakly.", "water": "With outer waters, a water molecule's chemical potential is the step from (H₂O)₁₂ to (H₂O)₁₃, by the means of about 16 searches of each. Without them, it's that of one molecule in the continuum, at 55.34 mol/L.", "properties": "Charges, spins and Wiberg's bond orders are of ωB97M-V's orbitals in SMD, in intrinsic atomic orbitals that are built on the free atoms' Hartree–Fock orbitals. The frontier levels are that calculation's too, where the lowest empty one is often a diffuse state, and the dipole is about the centre of mass.", "tests": "Of 464 species that were searched again with twice the starts, 13 came out over 14 kJ/mol lower with outer waters, which is 2.5 powers of ten in a constant, and 13 as much higher. The largest fall was 25 kJ/mol. Of 925 searches of outer waters on ions that had several, 1 ended over 25 kJ/mol above their middle one, or the lower of two. Such a stray is left out, but wouldn't be noticed in a complex with a ligand, which nearly always has only one. In 189 reactions with no outer waters, ωB97M-V/def2-QZVPPD was 2.9 kJ/mol from the main method on average (4.2% of their free energies' mean size). In 189 reactions with no outer waters, ωB97M-V by Psi4 was 0.9 kJ/mol from the main method on average (1.3% of their free energies' mean size).", "runs": "The runs below include those on rival forms, whose warnings needn't apply to the forms that are used."}, "results": [{"model": "with 12 outer waters", "equation": "[Au(C₃H₄N₂)(H₂O)₃]³⁺ + C₃H₄N₂ ⇌ [Au(C₃H₄N₂)₂(H₂O)₂]³⁺ + H₂O", "known_error": "Against 553 binding constants that were measured, or follow from measured constants, ωB97M-V's values with 12 outer waters were 2.5 powers of ten off on average (50% of their mean size), with a mean error of +1.8. The other methods' average misses were: PBE0-D3(BJ) 3.3, r²SCAN-D4 2.9, CCSD(T) 2.5 (on 131). Between like-charged cases that differ only in the ion or the ligand, the 2741 changes were off by 67% of their measured mean size, and 92% of the 1754 of a power of ten or more had the right sign. Within one oxidation state, the 2708 changes were off by 67% of their measured mean size, and 92% of the 1736 of a power of ten or more had the right sign. The check of ωB97M-V, whose marks were 2 powers of ten, 50% and 85%, was missed. For the 270 with a ligand that we class, like this one, as binding by one donor, the mean error was +0.3, with a standard deviation of 1.9. For the 24 with this ligand, the mean error was +1.0, with a standard deviation of 1.2. Too few have this case's charges or this ion to give an error for those.", "scatter": "Independent searches of one solute's outer waters scatter by about 6 kJ/mol, which here is a standard deviation of about 1.5 in the value.", "log₁₀ K of binding": {"ωB97M-V": 11.3, "PBE0-D3(BJ)": 10.4, "r²SCAN-D4": 8.5, "CCSD(T)": 13.0}, "agreement": "The 4 methods agree in sign, and span 4.5, or 40% of ωB97M-V's value. They share the structures and the model of the water, whose errors aren't in that spread."}, {"model": "with no outer waters", "equation": "[Au(C₃H₄N₂)(H₂O)₃]³⁺ + C₃H₄N₂ ⇌ [Au(C₃H₄N₂)₂(H₂O)₂]³⁺ + H₂O", "known_error": "Against 553 binding constants that were measured, or follow from measured constants, ωB97M-V's values with no outer waters were 9.3 powers of ten off on average (185% of their mean size), with a mean error of +9.3. The other methods' average misses were: PBE0-D3(BJ) 10.0, r²SCAN-D4 10.1, LC-ωPBE-D3(BJ) 10.4, CCSD(T) 9.1 (on 188). Between like-charged cases that differ only in the ion or the ligand, the 2741 changes were off by 121% of their measured mean size, and 93% of the 1754 of a power of ten or more had the right sign. Within one oxidation state, the 2708 changes were off by 120% of their measured mean size, and 93% of the 1736 of a power of ten or more had the right sign. The check of ωB97M-V, whose marks were 2 powers of ten, 50% and 85%, was missed. For the 270 with a ligand that we class, like this one, as binding by one donor, the mean error was +6.9, with a standard deviation of 5.1. For the 24 with this ligand, the mean error was +1.2, with a standard deviation of 1.1. Too few have this case's charges or this ion to give an error for those.", "log₁₀ K of binding": {"ωB97M-V": 19.9, "PBE0-D3(BJ)": 20.9, "r²SCAN-D4": 19.8, "LC-ωPBE-D3(BJ)": 21.7, "CCSD(T)": 21.6}, "agreement": "The 5 methods agree in sign, and span 1.9, or 10% of ωB97M-V's value. They share the structures and the model of the water, whose errors aren't in that spread.", "in_another_continuum": {"ωB97M-V in C-PCM": 25.5}}], "free_energy's_parts_kJ_per_mol": {"ωB97M-V energy in a vacuum": -342.7, "ωB97M-V SMD solvation": 211.6, "B3LYP-D4 nuclear motion, with spin and symmetry": 17.3, "total with no outer waters": -113.9, "ωB97M-V change to the model with outer waters": 49.4, "total with 12 outer waters": -64.4}, "species": [{"species": "[Au(C₃H₄N₂)(H₂O)₃]³⁺", "spin": "singlet", "spins_tried": ["singlet"], "coordination_number": 4, "shape": "square planar", "opposite_each_other": ["H₂O and H₂O", "H₂O and ring N of C₃H₄N₂"], "bonds_to_the_centre": [{"donor": "ring N of C₃H₄N₂", "B3LYP-D4_lengths_Å": [1.975], "ωB97M-V_bond_orders": [0.55]}, {"donor": "H₂O", "B3LYP-D4_lengths_Å": [2.013, 2.016, 2.052], "ωB97M-V_bond_orders": [0.41, 0.4, 0.31]}], "ωB97M-V_charges_e": {"Au": 1.56, "C₃H₄N₂": 0.51, "H₂O, on average": 0.31}, "the_ligands'_movable_protons_are_on": {"ring N": 1}, "most_positive_proton": {"on": "O", "ωB97M-V_charge_e": 0.482, "B3LYP-D4_bond_length_Å": 0.982}, "ωB97M-V_levels_eV": {"highest filled": -10.127, "lowest empty": -2.75}, "ωB97M-V_dipole_D": 1.22, "ωB97M-V_SMD_solvation_energy_kJ_per_mol": -1886.9, "CCSD_T1_diagnostic": 0.0148, "B3LYP-D4_zero_point_energy_kJ_per_mol": 401.4, "symmetry_number": 2, "searched": {"relaxations by the learned potential": 176, "constitutions ranked by DFT": 4, "forms that DFT began to relax": 7}, "its_clusters_with_outer_waters": [{"hydrogen_bonds_given_to_the_outer_waters": 6, "hydrogen_bonds_taken_from_them": 1, "ωB97M-V_charge_on_them_e": 0.87, "B3LYP-D4_bonds_to_the_centre_Å": {"ring N of C₃H₄N₂": [1.996], "H₂O": [2.003, 2.003, 2.014]}, "ωB97M-V_chemical_potential_less_that_with_no_outer_waters_kJ_per_mol": -131.2}]}, {"species": "C₃H₄N₂", "spin": "singlet", "the_ligands'_movable_protons_are_on": {"ring N": 1}, "most_positive_proton": {"on": "N", "ωB97M-V_charge_e": 0.364, "B3LYP-D4_bond_length_Å": 1.018}, "ωB97M-V_most_negative_donor's_charge_e": -0.49, "ωB97M-V_levels_eV": {"highest filled": -8.855, "lowest empty": 1.302}, "ωB97M-V_dipole_D": 5.42, "ωB97M-V_SMD_solvation_energy_kJ_per_mol": -39.2, "CCSD_T1_diagnostic": 0.0121, "B3LYP-D4_zero_point_energy_kJ_per_mol": 186.9, "symmetry_number": 1, "searched": {"relaxations by the learned potential": 132, "constitutions ranked by DFT": 1, "forms that DFT began to relax": 1}, "its_clusters_with_outer_waters": [{"hydrogen_bonds_given_to_the_outer_waters": 1, "hydrogen_bonds_taken_from_them": 1, "ωB97M-V_charge_on_them_e": -0.06, "ωB97M-V_chemical_potential_less_that_with_no_outer_waters_kJ_per_mol": 12.3}, {"hydrogen_bonds_given_to_the_outer_waters": 1, "hydrogen_bonds_taken_from_them": 2, "ωB97M-V_charge_on_them_e": -0.07, "ωB97M-V_chemical_potential_less_that_with_no_outer_waters_kJ_per_mol": 14.3}, {"hydrogen_bonds_given_to_the_outer_waters": 1, "hydrogen_bonds_taken_from_them": 2, "ωB97M-V_charge_on_them_e": -0.08, "ωB97M-V_chemical_potential_less_that_with_no_outer_waters_kJ_per_mol": 11.4}]}, {"species": "[Au(C₃H₄N₂)₂(H₂O)₂]³⁺", "spin": "singlet", "spins_tried": ["singlet"], "coordination_number": 4, "shape": "square planar", "opposite_each_other": ["H₂O and ring N of C₃H₄N₂", "H₂O and ring N of C₃H₄N₂"], "bonds_to_the_centre": [{"donor": "ring N of C₃H₄N₂", "B3LYP-D4_lengths_Å": [1.977, 1.978], "ωB97M-V_bond_orders": [0.53, 0.53]}, {"donor": "H₂O", "B3LYP-D4_lengths_Å": [2.055, 2.056], "ωB97M-V_bond_orders": [0.3, 0.3]}], "ωB97M-V_charges_e": {"Au": 1.49, "C₃H₄N₂, on average": 0.49, "H₂O, on average": 0.26}, "the_ligands'_movable_protons_are_on": {"ring N": 2}, "most_positive_proton": {"on": "O", "ωB97M-V_charge_e": 0.472, "B3LYP-D4_bond_length_Å": 0.979}, "ωB97M-V_levels_eV": {"highest filled": -10.035, "lowest empty": -2.089}, "ωB97M-V_dipole_D": 3.95, "ωB97M-V_SMD_solvation_energy_kJ_per_mol": -1683.7, "CCSD_T1_diagnostic": 0.0143, "B3LYP-D4_zero_point_energy_kJ_per_mol": 526.8, "symmetry_number": 2, "searched": {"relaxations by the learned potential": 220, "constitutions ranked by DFT": 4, "forms that DFT began to relax": 7}, "B3LYP-D4_harmonic_wavenumbers_cm⁻¹": "61i 28 36 52 95 100 128 160 235 237 256 275 279 306 316 479 483 625 625 629 634 671 687 698 738 742 747 862 868 884 896 898 921 922 971 977 1020 1076 1080 1098 1102 1141 1146 1230 1231 1291 1296 1373 1376 1466 1469 1550 1552 1591 1593 1596 1626 3286 3287 3295 3296 3303 3304 3569 3571 3647 3652 3716 3722", "B3LYP-D4_atoms_Å": "Au 0.000 0.000 0.000; C 0.479 -3.961 -1.068; C -0.059 -2.984 -0.277; N 0.416 -1.777 -0.762; C 1.221 -2.004 -1.806; N 1.264 -3.323 -2.003; H 0.367 -5.042 -1.044; H -0.732 -3.046 0.574; H 1.750 -1.253 -2.389; C 3.957 -0.047 1.199; C 2.699 -0.582 1.189; N 1.922 0.248 0.395; C 2.677 1.249 -0.071; N 3.911 1.083 0.410; H 4.867 -0.371 1.696; H 2.297 -1.466 1.675; H 2.349 2.056 -0.723; O -0.377 1.878 0.748; O -1.992 -0.350 -0.365; H 1.802 -3.779 -2.742; H 4.695 1.708 0.216; H -1.297 2.178 0.602; H -0.209 1.950 1.710; H -2.250 -0.150 -1.288; H -2.582 0.178 0.211", "its_clusters_with_outer_waters": [{"hydrogen_bonds_given_to_the_outer_waters": 6, "hydrogen_bonds_taken_from_them": 0, "ωB97M-V_charge_on_them_e": 0.71, "B3LYP-D4_bonds_to_the_centre_Å": {"ring N of C₃H₄N₂": [1.993, 1.995], "H₂O": [2.019, 2.025]}, "ωB97M-V_chemical_potential_less_that_with_no_outer_waters_kJ_per_mol": -78.2}], "the_first_cluster's_B3LYP-D4_atoms_Å": "Au 0.000 0.000 0.000; C 0.826 -3.453 -2.153; C 0.297 -2.809 -1.067; N 0.498 -1.456 -1.268; C 1.126 -1.282 -2.435; N 1.332 -2.480 -2.986; H 0.882 -4.511 -2.398; H -0.196 -3.196 -0.180; H 1.423 -0.328 -2.864; C 4.087 0.041 0.774; C 2.907 -0.628 0.589; N 1.933 0.331 0.362; C 2.507 1.539 0.403; N 3.809 1.384 0.651; H 5.088 -0.326 0.983; H 2.684 -1.690 0.606; H 2.001 2.491 0.258; O -0.455 1.516 1.264; O -1.943 -0.399 -0.381; H 1.793 -2.643 -3.910; H 4.500 2.171 0.740; H -0.900 2.244 0.700; H -1.153 1.224 1.959; H -2.094 -0.346 -1.404; H -2.593 0.292 0.021; O -2.345 0.905 2.891; H -3.040 0.980 2.198; H -2.353 -0.024 3.170; O 2.509 -2.987 -5.448; H 2.226 -2.384 -6.154; H 3.478 -2.926 -5.449; O -0.709 2.123 -2.643; H -1.191 1.279 -2.806; H 0.220 1.867 -2.537; O 4.637 5.017 2.946; H 5.261 5.678 3.287; H 3.856 5.532 2.687; O -2.022 -2.674 -3.975; H -1.573 -2.823 -4.823; H -1.602 -3.292 -3.355; O -5.842 1.014 -0.954; H -5.577 0.619 -1.821; H -6.474 0.388 -0.569; O -4.920 0.061 -3.360; H -5.228 0.559 -4.132; H -5.004 -0.899 -3.604; O 5.622 3.422 0.941; H 5.757 3.956 0.144; H 5.290 4.052 1.627; O -3.604 1.341 0.499; H -3.164 2.159 0.184; H -4.453 1.244 -0.013; O -2.248 -0.169 -2.891; H -2.058 -1.032 -3.330; H -3.198 0.022 -3.096; O -4.827 -2.570 -4.008; H -3.854 -2.711 -3.991; H -5.184 -3.178 -3.343; O -1.645 3.151 -0.333; H -1.302 2.845 -1.218; H -1.490 4.107 -0.285"}], "run_times": ["a search by a learned potential (OrbMol-v2, with a cheap continuum), with single points and forces by B3LYP-D4 in C-PCM water in PySCF (19 atoms): 299 s on 8 vCPUs (AMD EPYC).", "relaxation of the likeliest forms by B3LYP-D4 in C-PCM water, in PySCF, 2 runs (19 to 28 atoms): 586 to 1,162 s each on 8 vCPUs (AMD EPYC).", "a search by a learned potential (OrbMol-v2, with a cheap continuum), with single points by B3LYP-D4 in C-PCM water in PySCF, 2 runs (3 to 9 atoms): 18 to 55 s each on 8 vCPUs (AMD EPYC).", "relaxation of the likeliest forms by B3LYP-D4 in C-PCM water, in PySCF, 2 runs (3 to 9 atoms): 17 to 33 s each on 4 vCPUs (AMD EPYC).", "vibrations by B3LYP-D4 in C-PCM water, in PySCF, 2 runs (3 to 9 atoms): 5 to 77 s each on 4 vCPUs (AMD EPYC).", "def2-TZVPD single points in PySCF, in four functionals in SMD water, and in ωB97M-V also in C-PCM and a vacuum, 10 runs (3 to 25 atoms): 11 to 1,406 s each on 4 vCPUs (AMD EPYC, Intel Xeon).", "vibrations by B3LYP-D4 in C-PCM water, in PySCF, 2 runs (19 to 25 atoms): 416 to 813 s each on 16 vCPUs (AMD EPYC).", "a search of outer waters by a learned potential (OrbMol-v2, with a cheap continuum), 5 runs (45 to 61 atoms): 758 to 1,783 s each on 32 vCPUs (AMD EPYC).", "relaxation with outer waters by B3LYP-D4 in C-PCM water, in PySCF, 5 runs (45 to 61 atoms): 362 to 1,849 s each on 16 vCPUs (AMD EPYC, Intel Xeon).", "vibrations with outer waters by B3LYP-D4 in C-PCM water, in PySCF, 8 runs (45 to 61 atoms): 1,220 to 3,285 s each on 32 vCPUs (AMD EPYC, Intel Xeon).", "def2-TZVPD single points in PySCF, in three functionals in SMD water, 4 runs (45 to 55 atoms): 519 to 1,754 s each on 16 vCPUs (AMD EPYC, Intel Xeon).", "a search by a learned potential (OrbMol-v2, with a cheap continuum), with single points and forces by B3LYP-D4 in C-PCM water in PySCF (28 atoms): 438 s on 16 vCPUs (AMD EPYC).", "def2-TZVPD single points in PySCF, in three functionals in SMD water (61 atoms): 1,815 s on 32 vCPUs (AMD EPYC)."]}